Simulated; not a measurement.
{"what": "The least recoil energy that knocks Pd off a surface, as in sputtering and in the ion step of plasma atomic layer etching", "surface": "bare Pd(110)", "kick": "It's given to the Pd atom, along the outward normal.", "series": "Other records change the material, its ending, the modifier, its coverage, the kicked atoms or the angle.", "method": "Born–Oppenheimer molecular dynamics in plane-wave PAW DFT, with r²SCAN in VASP, a cutoff of 400 eV and no dipole correction. It has a shifted 2×2 mesh, Gaussian smearing of 0.2 eV, whose free energy it follows, and the PAW file Pd.", "search": "The kicked atoms are given one common velocity, and the rest start still, at 0 K. Velocity Verlet moves them on VASP's forces, with no thermostat and a time step that keeps each move under about 0.1 Å. As bonds stretch, the electrons are solved again from spin-polarised starts, and a lower state is taken. A trial near the threshold then goes back to about where that state became the lower. The energy that it still gains is added to the outward motion of the kicked atoms and their ligands. A trial ends once the leading atom has turned back, or has come clear, with whatever it carries, by 2.5 Å more than the covalent radii's sum and at least 4 Å, or by 0.8 Å less once it's over the whole slab and pulled by under 0.2 eV/Å. One that does neither in 1.6 ps or 700 steps, or that nears the slab's next image, counts as not leaving. One that is clear counts as leaving if it has energy to spare. That is its kinetic energy along the normal, less the binding that remains and the numerical drift of the total energy, of which a hot molecule, or one with atoms that weren't kicked, is charged only its rise's share. The binding comes from the slab and the fragment calculated apart, each neutral and as it stands. Kicks are tried until one that takes it off and one that doesn't lie within 6%. That assumes that a stronger kick never does less, which can fail where the atom runs into others or can take them with it. Where that seemed likely, a weaker kick was tried too.", "limits": "This is one site and one direction, and counts only the first flight. What leaves is taken to be neutral, and the electrons stay in their lowest state that was found. Their total spin is free to change, which a real flight may be too quick for, and would then cost more. There are no vibrations, which would spread the threshold, and no spin–orbit coupling, which would lower it for a heavy open-shell atom. It isn't the ion energy at which sputtering begins, since an ion passes on only part of its energy, and that has to be turned outwards.", "check_against_measurements": "Three thresholds in r²SCAN were checked against electron-beam damage. A threshold's largest part is the energy to free an atom, which was checked by 24 elements' cohesive energies, without zero-point or spin–orbit terms. In r²SCAN those are a mean of 0.36 eV (6%) off, and the differences between elements 0.51 eV (25%), of which 94% have the right sign. The three thresholds meet the marks that were set beforehand, but those differences miss theirs, of 20%, so a comparison between elemental solids is rough. Pd's own cohesive energy is 4.17 eV, 7.1% over the measured one (Kittel, 2005).", "slab": "Pd₆₄, over 86 Å². The slab was cut from the bulk crystal, with 8 atomic layers. The lowest 3 are held at the bulk's places. Its lattice is r²SCAN+rVV10's, from our DFT code. Its free atoms were relaxed in r²SCAN in VASP, to a largest force of 0.03 eV/Å. The relaxation was local, and in this one cell, so it can miss a reconstruction of the real face.", "threshold_in_r²SCAN": {"eV": 4.89, "between_eV": [4.797, 5.061], "found": "where the spare energy vanishes, by interpolation", "the_Pd_leaves_just_above_it_as": "Pd", "ratio_to_the_frozen_removal_energy": 1.07}, "doubts": ["Some of these results are doubtful; see the notes after them."], "the_kicked_atoms": {"about": "In r²SCAN, before the kick. Bonds are judged by distance, up to 1.25 times the covalent radii's sum, but none is counted between a compound's cations, and only one for an H on a non-metal. Bader's charges scatter by about 0.1 e between like atoms.", "kicked_mass_Da": 106.4, "depth_of_the_Pd_under_the_highest_atom_Å": 0.0, "bonds_to_the_rest_Å": {"Pd–Pd": [2.7, 2.7, 2.7, 2.7, 2.7, 2.75, 2.75]}, "Bader_charges_e": {"the_kicked_Pd": -0.02, "mean_of_the_atoms_that_hold_it": {"Pd": 0.0}}, "the_slab's_moment_μB": 28.05}, "frozen_removal_energy": {"about": "The energy to take the kicked atoms far away with every atom frozen, theirs and the slab's, as single points on the r²SCAN structure. The slab and the free atoms are each neutral, and each the lowest that a few starting spins led to. The other methods start from r²SCAN's electronic states, and only rVV10 has long-range dispersion. Nothing relaxes, so it's more than a desorption energy.", "eV": {"r²SCAN": 4.57, "r²SCAN+rVV10": 4.93, "PBEsol": 4.92, "RPBE": 3.3}, "the_methods": "agree that it costs energy", "spread_eV": 1.63, "spread_%_of_r²SCAN's": 35.8, "moments_in_r²SCAN_μB": {"free Pd": 0, "the slab that is left": 27.22}, "note": "The slab that is left has 0.1 μB in PBEsol and 8.7 μB in RPBE."}, "trials_in_r²SCAN": [{"kick_eV": 4.797, "outcome": "Pd comes clear, but would fall back", "after_fs": 305, "steps_calculated": 61, "highest_rise_Å": 3.94, "kinetic_energy_along_the_normal_eV": 0.1, "binding_that_remains_eV": 0.2, "spare_eV": -0.09, "drift_of_the_total_energy_%_of_the_kick": -0.1}, {"kick_eV": 5.061, "outcome": "Pd leaves", "after_fs": 257, "steps_calculated": 54, "highest_rise_Å": 4.08, "kinetic_energy_along_the_normal_eV": 0.36, "binding_that_remains_eV": 0.18, "spare_eV": 0.18, "drift_of_the_total_energy_%_of_the_kick": 0.1}, {"kick_eV": 6.697, "outcome": "Pd leaves", "after_fs": 164, "steps_calculated": 47, "highest_rise_Å": 4.11, "kinetic_energy_along_the_normal_eV": 2.08, "binding_that_remains_eV": 0.18, "spare_eV": 1.91, "drift_of_the_total_energy_%_of_the_kick": -0.1}], "the_slowest_flight_that_left": {"about": "In r²SCAN, after the kick of 5.061 eV. The rise, the kinetic energy and the pull are along the normal, for the centre of mass of the kicked atoms with any ligands that hung on them, less any that have broken away. Their moment is that within the PAW spheres, which hold only part of it.", "columns": ["fs", "rise_Å", "kinetic_energy_eV", "the_cell's_potential_energy_eV", "pull_back_eV_per_Å", "moment_μB"], "rows": [[17.2, 0.51, 4.54, 0.52, 1.64, 0.35], [36.91, 1.05, 3.58, 1.43, 1.83, 0.27], [59.46, 1.58, 2.63, 2.32, 1.74, 0.24], [81.36, 2.02, 1.92, 3.01, 1.46, 0.22], [113.0, 2.55, 1.25, 3.69, 1.1, 0.2], [148.98, 3.04, 0.81, 4.15, 0.71, 0.16], [196.98, 3.55, 0.52, 4.46, 0.43, 0.1], [250.98, 4.03, 0.37, 4.51, 0.21, 0.04]], "hardest_pull_eV_per_Å": 1.84, "at_a_rise_of_Å": 0.87, "as_Pd_comes_clear": {"angle_from_the_normal_deg": 0, "kinetic_energy_of_its_sideways_motion_eV": 0.0, "kinetic_energy_of_the_slab_eV": 0.18, "largest_move_of_an_atom_of_the_slab_Å": 0.17}}, "least_energy_of_a_particle_that_could_give_the_kick": {"about": "By the kinematics of one elastic head-on collision, from the r²SCAN threshold. They hold only for one direct hit from behind the atom, as by an electron that has crossed a thin foil, and aren't thresholds for a plasma's ions.", "an_ion_eV": {"He": 35.0, "Ne": 9.11, "Ar": 6.15, "Kr": 4.96, "Xe": 4.94}, "an_electron_keV": 198.0}, "tests_of_the_method": {"The frozen removal energy in r²SCAN on a shifted 3×4 mesh": {"eV": 4.55, "difference_eV": -0.02, "difference_%": -0.4}}, "structure": {"about": "In Å, with atoms counted from 0.", "cell": [[11.004, 0.0, 0.0], [0.0, 7.781, 0.0], [0.0, 0.0, 23.6]], "symbols": ["Pd", "Pd", "Pd", "Pd", "Pd", "Pd", "Pd", "Pd", "Pd", "Pd", "Pd", "Pd", "Pd", "Pd", "Pd", "Pd", "Pd", "Pd", "Pd", "Pd", "Pd", "Pd", "Pd", "Pd", "Pd", "Pd", "Pd", "Pd", "Pd", "Pd", "Pd", "Pd", "Pd", "Pd", "Pd", "Pd", "Pd", "Pd", "Pd", "Pd", "Pd", "Pd", "Pd", "Pd", "Pd", "Pd", "Pd", "Pd", "Pd", "Pd", "Pd", "Pd", "Pd", "Pd", "Pd", "Pd", "Pd", "Pd", "Pd", "Pd", "Pd", "Pd", "Pd", "Pd"], "positions": [[1.376, 1.945, 2.0], [1.376, 5.836, 2.0], [4.126, 1.945, 2.0], [4.126, 5.836, 2.0], [6.877, 1.945, 2.0], [6.877, 5.836, 2.0], [9.628, 1.945, 2.0], [9.628, 5.836, 2.0], [2.751, 3.89, 3.376], [2.751, 0.0, 3.376], [5.502, 3.89, 3.376], [5.502, 0.0, 3.376], [8.253, 3.89, 3.376], [8.253, 0.0, 3.376], [0.0, 3.89, 3.376], [0.0, 0.0, 3.376], [4.126, 5.836, 4.751], [4.126, 1.945, 4.751], [6.877, 5.836, 4.751], [6.877, 1.945, 4.751], [9.628, 5.836, 4.751], [9.628, 1.945, 4.751], [1.376, 5.836, 4.751], [1.376, 1.945, 4.751], [5.502, 0.0, 6.159], [5.502, 3.89, 6.159], [8.253, 0.0, 6.16], [8.253, 3.89, 6.16], [0.0, 0.0, 6.159], [0.0, 3.89, 6.159], [2.751, 0.0, 6.159], [2.751, 3.89, 6.159], [6.878, 1.945, 7.535], [6.878, 5.836, 7.535], [9.629, 1.945, 7.535], [9.629, 5.836, 7.535], [1.376, 1.945, 7.535], [1.376, 5.835, 7.535], [4.128, 1.945, 7.535], [4.128, 5.836, 7.535], [8.253, 3.89, 8.93], [8.253, 0.0, 8.93], [0.0, 3.89, 8.929], [0.001, 0.0, 8.929], [2.752, 3.89, 8.93], [2.751, 0.0, 8.93], [5.502, 3.89, 8.929], [5.502, 0.0, 8.929], [9.628, 5.835, 10.358], [9.628, 1.945, 10.358], [1.374, 5.835, 10.358], [1.375, 1.945, 10.358], [4.127, 5.836, 10.358], [4.127, 1.945, 10.358], [6.876, 5.835, 10.358], [6.876, 1.945, 10.358], [-0.001, 0.0, 11.631], [-0.001, 3.89, 11.631], [2.75, 0.0, 11.628], [2.75, 3.89, 11.628], [5.501, 0.0, 11.631], [5.501, 3.891, 11.63], [8.252, 0.0, 11.628], [8.252, 3.89, 11.628]], "held_atoms": [0, 1, 2, 3, 4, 5, 6, 7, 8, 9, 10, 11, 12, 13, 14, 15, 16, 17, 18, 19, 20, 21, 22, 23], "kicked_atoms": [56], "direction_of_the_kick": [0, 0, 1], "moves_of_over_0.2_Å_by_the_end_of_the_trial_at_5.061_eV": {"Pd 56": [0.0, 0.0, 4.08]}}, "notes_on_the_results": {"doubts": ["r²SCAN gives this metal's slab magnetic moments, which the real one probably lacks."]}, "run_times": ["r²SCAN relaxation in VASP (64 atoms): 810 s on 32 vCPUs (AMD EPYC).", "single point in VASP (r²SCAN), 7 runs (63 to 64 atoms): 510 to 2,201 s each on 32 vCPUs (AMD EPYC, Intel Xeon).", "single points of a free atom or molecule in VASP, in several spin states (r²SCAN) (1 atoms): 230 s on 16 vCPUs (AMD EPYC).", "a leg of a r²SCAN trajectory in VASP, 7 runs (64 atoms): 3,001 to 6,061 s each on 32 vCPUs (AMD EPYC, Intel Xeon).", "single points in VASP (r²SCAN, r²SCAN+rVV10, PBEsol, RPBE), 2 runs (63 to 64 atoms): 1,279 to 1,726 s each on 32 vCPUs (AMD EPYC).", "single points of a free atom or molecule in VASP, in several spin states (r²SCAN, r²SCAN+rVV10, PBEsol, RPBE) (1 atoms): 340 s on 16 vCPUs (AMD EPYC).", "r²SCAN single point in VASP, with Bader's charges by critic2 (64 atoms): 718 s on 32 vCPUs (Intel Xeon)."]}